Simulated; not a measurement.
{"formula": "FePd14Al", "space_group": "P4/mmm", "property": "magnetic ground state among collinear orders", "method": {"name": "r²SCAN", "program": "dft", "known_error": "On metals of V to Ni other than oxides and halides in our tests, it told rightly whether a magnet has a net moment or is an antiferromagnet in 82 of 96, made strong magnets' net moments 14% too large on average, and gave moments to 13 of 22 that have no magnetic order. Its competing phases and elements may have used any of our builds. Put on one zero, their energies agreed within 0.13 meV per atom in nine of ten, but about one magnetic run in fifty ended in another state."}, "notes": ["The moments are spins alone, and a site's is that within a sphere whose radius is about 0.4 of its atom's shortest bond.", "A label such as Pd1 counts that element's sites, in the structure's order.", "Moments that are too large can reverse the polarisation's sign, as they do in iron.", "r²SCAN puts the magnetic metals Cr, Fe and Co too low in energy beside many of their compounds, so one that has been made can seem unstable, most of all where that element is among its competing phases.", "In our tests r²SCAN made most magnetic metals' net moments too large, a few by over half. A weak moment can be several times too large, and even a large one may not be real."], "caution": "Some of these results are doubtful; see the notes after them.", "values": {"magnetic_order": "ferromagnetic", "kind_of_order_is_decided_in_this_method": true, "net_moment_μB_per_formula_unit": 6.41, "magnetisation_T": 0.32, "site_moments_μB": {"Fe": 3.59, "Pd1": 0.14, "Pd2": 0.12, "Pd3": 0.23, "Pd4": 0.24, "Pd5": 0.24}, "spin_polarisation_at_fermi_level_percent": -43, "list_of_orders": [{"order": "parallel spins", "energy_meV_per_magnetic_atom": 0}, {"order": "spins opposed in none of the Fe–Fe pairs at 5.52 Å and half at 7.73 Å", "energy_meV_per_magnetic_atom": 10.8}, {"order": "spins opposed in none of the Fe–Fe pairs at 5.52 Å and all at 7.73 Å", "energy_meV_per_magnetic_atom": 20}, {"order": "spins opposed in all of the Fe–Fe pairs at 5.52 Å and all at 7.73 Å", "energy_meV_per_magnetic_atom": 41}]}, "structure": {"cell": {"a": 5.523, "c": 7.705}, "sites": [["Fe", "1a", 0, 0, 0], ["Pd", "1b", 0, 0, 0.5], ["Pd", "1d", 0.5, 0.5, 0.5], ["Pd", "2e", 0, 0.5, 0.5], ["Pd", "2f", 0, 0.5, 0], ["Pd", "8r", 0.2501, 0.2501, 0.2416], ["Al", "1c", 0.5, 0.5, 0]], "relaxed_in": "r²SCAN", "starting_structure": "a calculated one from the Alexandria database"}, "ground_state": {"method": "r²SCAN", "program": "dft", "energy_above_hull_meV_per_atom": 22}, "notes_on_the_results": {"notes": ["By their coarse meshes of k-points, the list's energies can be several meV off.", "The polarisation is averaged over about 0.1 eV, and is negative since it favours the minority spin.", "This is the lowest state found from eight collinear starts. The list's distances and energies, per Fe, are from rougher runs with fewer k-points, on the structure relaxed from parallel spins. With the two compared states relaxed and with the full k-points, the best other state of short period (spins opposed in none of the pairs at 5.52 Å and all at 7.73 Å) lies 26 meV per Fe higher. An order that turns over less often, as with two layers up and two down, or unevenly, as with one spin in four, lies closer to parallel spins, at +13.9 meV per Fe with the full k-points, but isn't counted as the best other state. The list leaves out further states, from +47 up."]}}